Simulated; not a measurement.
{"reaction": "Pt(CO)3(SMe2) → Pt(CO)2(SMe2) + CO", "what": "Loss of CO from tricarbonyl(dimethyl sulfide)platinum as a neutral molecule, in the gas", "ligands": {"CO": "carbonyl", "SMe2": "dimethyl sulfide"}, "about": "Each species is calculated as one uncharged molecule in vacuum, in its lowest form found, whatever its form in a real solid, liquid or vapour. Molecules are chosen to fill series, and some have never been made.", "series": ["Loss of CO from Pt(CO)3Z (Z neutral) as a neutral molecule, in the gas"], "method": {"program": "The DFT code, in Gaussian basis sets, with all electrons and scalar relativity (X2C).", "structures": "Shapes, conformers and spins were searched with the learned potential OrbMol-v2. The lowest few of each spin were then relaxed in PBE0-D3(BJ), which also gave the harmonic vibrations. That used x2c-TZVPPall on C and H, and the energies' basis on other atoms.", "energies": "Single points on those structures, each with a search for lower electronic states, in x2c-TZVPPall (quadruple zeta from K on) with added diffuse functions, and with no counterpoise correction. Open shells are unrestricted, and so is a singlet where that lowers it. Each species has the spin that is lowest in ωB97M-V, which is the main method. ωB97M(2) is a double hybrid.", "CCSD(T)": "On restricted Hartree–Fock orbitals, in x2c-TZVPPall, plus MP2's change on going to x2c-QZVPPall with added diffuse functions. Hf to Hg instead have cc-pwCVTZ-PP and cc-pwCVQZ-PP, with core potentials. The valence is correlated, with any shells just under it, and the rest is frozen. It isn't extrapolated to a complete basis.", "thermal_terms": "An ideal gas at 1 bar, of rigid rotors with PBE0-D3(BJ)'s unscaled harmonic vibrations. The entropy of modes under about 100 cm⁻¹ is damped by Grimme's formula. Only one conformer counts, so entropies and free energies of floppy molecules are rough. All the methods share these terms, and the spin–orbit shift.", "charges_and_bond_orders": "Intrinsic charges and spin populations come from the DFT code's own form of intrinsic atomic orbitals, and bond orders are Wiberg–Mayer indices in similar orbitals.", "spin_orbit_coupling": "Its shift is that of self-consistent two-component PBE0, in a triple-zeta basis with spin–orbit core potentials on heavy atoms. A light degenerate radical has its first-order lowering instead, and a free F, Cl or Br atom has its hydride's shift plus that lowering (an atom's from the DFT code's built-in PBE atom)."}, "check_against_measurements": "This reaction counts as unchecked, as the check had too few cases like it. On 25 measured binding enthalpies of neutral ligands (mostly CO on transition metals, and amines and ethers on group 13), ωB97M-V is off by a mean of 13 kJ/mol (12%), and misses the marks that were set beforehand.", "check_of_the_search": "Of 139 random reactions that were searched again, with 2.5 times the effort and other random starts, 0 of 263 species and 2 of 32 saddles came out over 4 kJ/mol lower. The largest fall in a barrier was 41 kJ/mol (13%). The reaction enthalpies moved by a mean of 0.1 kJ/mol (0.04%). That leaves out 1 whose repeat hadn't ended.", "products_less_reactants": {"enthalpy_at_298_K_kJ_per_mol": {"ωB97M-V": 52.6, "PBE0-D3(BJ)": 70.3, "r²SCAN-D4": 80.5, "ωB97M(2)": 62.2, "CCSD(T)": 49.3}, "agreement": "The 5 values agree on its sign. They span 31 kJ/mol, or 59% of ωB97M-V's.", "its_parts_kJ_per_mol": {"ωB97M-V electronic energy": 56.2, "spin–orbit shift": 1.4, "PBE0-D3(BJ) zero-point energy": -6.5, "heating to 298 K": 1.5}, "PBE0-D3(BJ)_entropy_at_298_K_J_per_mol_K": 143, "ωB97M-V_Gibbs_energy_at_1_bar_kJ_per_mol": {"298 K": 10, "500 K": -20, "700 K": -50}, "D3(BJ)_dispersion's_part_of_PBE0's_value_kJ_per_mol": 9.9}, "the_broken_bond_in_PBE0-D3(BJ)": {"ligand": "CO", "distances_Å": {"Pt–C": 1.925}, "bond_order": 0.77, "relaxed_force_constant_N_per_m": 243, "ligand's_intrinsic_charge_e": -0.26, "ligand's_Bader_charge_e": -0.14, "electronic_energy_to_part_the_unrelaxed_fragments_kJ_per_mol": 178, "their_relaxation_afterwards_kJ_per_mol": {"the rest": -103, "the ligand": -1}}, "ceilings_on_the_rate": {"method": "A rough ceiling, as no path was searched: the equilibrium constant, times the rate at which the two products would rejoin if every collision of hard spheres 5 Å across did so, and at most kT/h. A barrier to rejoining, a change of spin or the need to line up makes the real rate lower, perhaps by powers of ten. It's the forward rate alone, in the high-pressure limit, so a small molecule at a reactor's pressure can be far slower, and a surface far faster. The rates aren't checked against measurements, and an error of 10 kJ/mol changes one 8-fold at 300 °C. The methods share their entropies, whose error can be tenfold too, and isn't in the spread.", "200 °C": {"log10_of_the_rate_per_s": {"ωB97M-V": 11.7, "PBE0-D3(BJ)": 9.7, "r²SCAN-D4": 8.6, "ωB97M(2)": 10.6, "CCSD(T)": 12.0}, "spread_across_methods_in_powers_of_ten": 3.4, "in_ωB97M-V": {"set_by": "the products' parting", "ΔH_kJ_per_mol": 51, "log10_of_the_prefactor_of_exp(−ΔH/RT)_per_s": 17.3}}, "300 °C": {"log10_of_the_rate_per_s": {"ωB97M-V": 12.7, "PBE0-D3(BJ)": 11.1, "r²SCAN-D4": 10.1, "ωB97M(2)": 11.8, "CCSD(T)": 13.0}, "spread_across_methods_in_powers_of_ten": 2.8, "in_ωB97M-V": {"set_by": "the products' parting", "ΔH_kJ_per_mol": 50, "log10_of_the_prefactor_of_exp(−ΔH/RT)_per_s": 17.2}}, "400 °C": {"log10_of_the_rate_per_s": {"ωB97M-V": 13.1, "PBE0-D3(BJ)": 12.0, "r²SCAN-D4": 11.2, "ωB97M(2)": 12.6, "CCSD(T)": 13.1}, "spread_across_methods_in_powers_of_ten": 1.9, "at the cap that kT/h sets": ["ωB97M-V", "CCSD(T)"]}}, "species": [{"species": "Pt(CO)3(SMe2)", "name": "tricarbonyl(dimethyl sulfide)platinum", "formula": "C5H6O3PtS", "spin": "singlet", "starts_relaxed": {"by the learned potential": 24, "by DFT, until clearly higher": 3}, "in_PBE0-D3(BJ)": {"bonds_to_the_centre": [{"ligand": "CO", "count": 2, "distances_Å": {"Pt–C": 1.915}, "bond_order": 0.8, "relaxed_force_constant_N_per_m": 256, "ligand's_intrinsic_charge_e": -0.27}, {"ligand": "CO", "count": 1, "distances_Å": {"Pt–C": 1.925}, "bond_order": 0.77, "relaxed_force_constant_N_per_m": 243, "ligand's_intrinsic_charge_e": -0.26}, {"ligand": "SMe2", "count": 1, "distances_Å": {"Pt–S": 2.541}, "bond_order": 0.17, "relaxed_force_constant_N_per_m": 46, "ligand's_intrinsic_charge_e": 0.14}], "angles_degrees": {"C–Pt–C": [115], "C–Pt–S": [102, 103]}, "centre's_charge_e": {"intrinsic": 0.66, "Bader": 0.25}, "dipole_moment_D": 4.67, "highest_filled_level_eV": -6.49, "orbital_gap_eV": 5.17, "zero_point_energy_kJ_per_mol": 265.0, "entropy_at_298_K_J_per_mol_K": 506, "strongest_harmonic_infrared_bands_[cm⁻¹,km/mol]": [[329, 48], [407, 80], [2100, 2380], [2153, 308], [3057, 33]], "atoms_Å": "Pt 0.000 0.000 0.000; C 0.113 -1.088 -1.572; O 0.145 -1.712 -2.526; C 0.326 1.868 -0.267; O 0.484 2.982 -0.453; C -1.479 -0.409 1.163; O -2.397 -0.626 1.800; C 2.962 -1.825 0.310; S 1.997 -0.753 1.379; C 3.107 0.658 1.455; H 3.153 -1.339 -0.646; H 2.372 -2.725 0.144; H 3.899 -2.091 0.799; H 4.042 0.369 1.935; H 3.294 1.050 0.456; H 2.612 1.421 2.054"}}, {"species": "Pt(CO)2(SMe2)", "name": "dicarbonyl(dimethyl sulfide)platinum", "formula": "C4H6O2PtS", "spin": "singlet", "starts_relaxed": {"by the learned potential": 24, "by DFT, until clearly higher": 2}, "in_PBE0-D3(BJ)": {"bonds_to_the_centre": [{"ligand": "CO", "count": 2, "distances_Å": {"Pt–C": 1.882}, "bond_order": 0.92, "relaxed_force_constant_N_per_m": 303, "ligand's_intrinsic_charge_e": -0.23}, {"ligand": "SMe2", "count": 1, "distances_Å": {"Pt–S": 2.388}, "bond_order": 0.28, "relaxed_force_constant_N_per_m": 84, "ligand's_intrinsic_charge_e": 0.15}], "angles_degrees": {"C–Pt–C": [130], "C–Pt–S": [115, 116]}, "centre's_charge_e": {"intrinsic": 0.31, "Bader": 0.16}, "dipole_moment_D": 5.22, "highest_filled_level_eV": -6.41, "orbital_gap_eV": 4.56, "zero_point_energy_kJ_per_mol": 245.0, "entropy_at_298_K_J_per_mol_K": 451, "strongest_harmonic_infrared_bands_[cm⁻¹,km/mol]": [[1052, 30], [1462, 27], [2086, 1515], [2133, 546], [3060, 36]], "atoms_Å": "Pt 0.000 0.000 0.000; C 0.674 -0.536 -1.673; O 1.046 -0.804 -2.719; C -1.270 1.327 0.410; O -2.038 2.153 0.590; C 1.065 -0.030 3.256; S 0.866 -1.180 1.886; C 2.594 -1.588 1.594; H 0.067 0.303 3.534; H 1.661 0.829 2.953; H 1.532 -0.540 4.098; H 2.615 -2.294 0.766; H 3.159 -0.698 1.323; H 3.017 -2.053 2.484"}}, {"species": "CO", "name": "carbon monoxide", "formula": "CO", "smiles": "[C-]#[O+]", "spin": "singlet"}], "run_times": ["search over shapes, conformers and spins, with the learned potential OrbMol-v2, 3 runs (2 to 16 atoms): 11 to 75 s each on 4 vCPUs (AMD EPYC, Intel Xeon).", "PBE0-D3(BJ) relaxations and vibrations, in the DFT code, 2 runs (14 to 16 atoms): 427 to 883 s each on 8 vCPUs (AMD EPYC).", "single points in four functionals, with PBE0's charges and bond orders, in the DFT code, 2 runs (14 to 16 atoms): 155 to 167 s each on 8 vCPUs (AMD EPYC).", "PBE0-D3(BJ) relaxations and vibrations, in the DFT code (2 atoms): 6 s on 4 vCPUs (AMD EPYC).", "single points in four functionals, with PBE0's charges and bond orders, in the DFT code (2 atoms): 9 s on 4 vCPUs (AMD EPYC).", "PBE0 single points without and with spin–orbit coupling, in the DFT code, 2 runs (14 to 16 atoms): 15 to 25 s each on 8 vCPUs (AMD EPYC).", "CCSD(T) in a triple-zeta basis, and MP2 in a quadruple-zeta one, in the DFT code (16 atoms): 699 s on 32 vCPUs (Intel Xeon).", "CCSD(T) in a triple-zeta basis, and MP2 in a quadruple-zeta one, in the DFT code (14 atoms): 489 s on 16 vCPUs (AMD EPYC).", "PBE0 single points without and with spin–orbit coupling, in the DFT code (2 atoms): 3 s on 4 vCPUs (AMD EPYC).", "CCSD(T) in a triple-zeta basis, and MP2 in a quadruple-zeta one, in the DFT code (2 atoms): 3 s on 4 vCPUs (AMD EPYC).", "PBE0-D3(BJ) single points of the two unrelaxed fragments, in the DFT code (14 atoms): 34 s on 8 vCPUs (AMD EPYC)."]}